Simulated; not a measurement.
{"formula": "Ca2Co12As7", "space_group": "P-6", "property": "plasma frequency and Fermi velocity", "method": {"name": "r²SCAN", "program": "The DFT code and BoltzTraP2 26.3.1", "known_error": "In our tests on 28 metals, its plasma frequencies missed the measured ones by 13% in the median and were mostly too high, most of all in the magnets Fe and FeSn, at 1.7 and 2.6 times the measured."}, "notes": ["BoltzTraP2 interpolated the bands from 234 irreducible k-points. The sums over the Fermi surface are at 300 K, without spin–orbit coupling. The plasma frequency is Drude's, unscreened. All electrons are taken to have one mean free path λ, which isn't calculated. Correlations that make electrons heavier are left out.", "These are the figures of the magnetic order that is given, and can change much with that order.", "The remaining notes are on the crystal's structure and ground state.", "r²SCAN puts the magnetic metals Cr, Fe and Co too low in energy beside many of their compounds, so one that has been made can seem unstable, most of all where that element is among its competing phases.", "r²SCAN can give a metal moments that are too large, or that the real one lacks, and can choose the wrong order."], "structure": {"cell": {"a": 9.273, "c": 3.754}, "sites": [["Ca", "1a", 0, 0, 0], ["Ca", "1d", "1/3", "2/3", 0.5], ["Co", "3j", 0.0915, 0.3871, 0], ["Co", "3j", 0.3899, 0.2123, 0], ["Co", "3k", 0.0476, 0.7605, 0.5], ["Co", "3k", 0.5529, 0.1295, 0.5], ["As", "1e", "2/3", "1/3", 0], ["As", "3j", 0.0797, 0.6315, 0], ["As", "3k", 0.2599, 0.0415, 0.5]], "relaxed_in": "r²SCAN", "starting_structure": "a calculated one from the Alexandria database"}, "values": {"plasma_frequency_eV": 1.59, "rms_fermi_velocity_1e5_m_per_s": 2.2, "resistivity_times_mean_free_path_1e-16_ohm_m2": 46.3, "lowest_plasma_frequency_eV": 1.01, "highest_plasma_frequency_eV": 2.37, "resistivity_times_mean_free_path_along_best_axis_1e-16_ohm_m2": 22.8, "resistivity_times_mean_free_path_along_worst_axis_1e-16_ohm_m2": 95.8, "spin_polarisation_of_current_percent": 43}, "ground_state": {"method": "r²SCAN", "program": "dft", "energy_above_hull_meV_per_atom": 44, "magnetic_order": "ferromagnetic"}, "notes_on_the_results": {"notes": ["The plasma frequency is 1.01 eV in the ab plane and 2.37 along c, with a root mean square of 1.59.", "The resistivity times λ is 95.8 × 10⁻¹⁶ Ω m² in the ab plane and 22.8 along c, with a harmonic mean of 46.3.", "The mean plasma frequency is 1.35 eV for the majority spin and 0.85 eV for the minority spin, which add in squares. In these sums the two spins have 0.15 and 0.11 states per eV and atom, with root-mean-square velocities of 2.46 and 1.80 × 10⁵ m/s. With one relaxation time, the current's spin polarisation is 43%, in favour of the majority spin."]}, "run_times": {"this_property": ["r²SCAN single point with band energies, 7 runs (21 atoms, 468 k-points, spin-polarised): from 69 s (bands at 35 k-points) to 5.9 min (bands at 160 k-points) on 16 vCPUs, summing to 22 min.", "BoltzTraP2, band interpolation and Boltzmann transport, 3 runs (21 atoms, 18 bands): from 5 s (35 irreducible k-points) to 5 s (234 irreducible k-points) on 4 vCPUs (Intel Xeon), summing to 15 s.", "Together these used 5.8 vCPU-hours."]}}